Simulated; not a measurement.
{"formula": "BaAu2Te2", "space_group": "I4_1/amd", "property": "electric field gradients and quadrupole couplings", "method": {"name": "r²SCAN+rVV10", "program": "dft", "known_error": "These runs use's own PAW data, which differ from the ground state's."}, "notes": ["The gradients are for atoms at rest. Vzz is the tensor's principal value of largest size. A coupling is the size of eQVzz/h, for the isotope's tabulated quadrupole moment Q (Stone, IAEA, INDC(NDS)-0833, 2021).", "Spin–orbit coupling is left out, which can move the gradients at and beside Au and Te. In our tests it moved some heavy elements' by next to nothing, and Bi's in Bi₂Se₃ by over half.", "The remaining notes are on the crystal's structure and ground state.", "The gap in r²SCAN+rVV10 is typically 20 to 30% too narrow, by our tests."], "caution": "The crystal's structure or ground state is in some doubt; see the notes after the results.", "values": {"sites": {"Ba": {"Vzz_1e21_V_per_m2": 4.72, "asymmetry": 0.0, "isotope": "137Ba", "quadrupole_coupling_size_MHz": 26.9, "highest_NQR_line_MHz": 13.5}, "Au": {"Vzz_1e21_V_per_m2": -43.3, "asymmetry": 0.14, "Vzz_axis": "towards a neighbouring Te", "isotope": "197Au", "quadrupole_coupling_size_MHz": 573, "highest_NQR_line_MHz": 287}, "Te": {"Vzz_1e21_V_per_m2": -28.9, "asymmetry": 0.06}}}, "structure": {"origin_choice": 2, "cell": {"a": 6.929, "c": 14.36}, "sites": [["Ba", "4a", 0, 0.75, 0.125], ["Au", "8d", 0, 0, 0.5], ["Te", "8e", 0, 0.25, 0.1164]], "relaxed_in": "r²SCAN+rVV10", "starting_structure": "a guess, made by putting other elements into another crystal's structure, and relaxing or resizing it with learned potentials"}, "ground_state": {"method": "r²SCAN+rVV10", "program": "dft", "energy_above_hull_meV_per_atom": 101, "magnetic_order": "none"}, "notes_on_the_results": {"notes": ["Among the atoms of Au, Vzz lies along 4 different directions.", "By Löwdin's projections in the DFT code, Au's d orbitals hold 9.78 electrons, and dxy + dx²−y² − (dxz + dyz)/2 − dz² is +0.16, with z along the axis of Vzz. These counts move charge from anions to cations, so they compare only between sites with like neighbours, and to about 0.03 electron. A positive imbalance makes Vzz more positive, but uneven p orbitals, which aren't counted, often outweigh it.", "The gradient at Au is less sure than the known error says. Those of linear gold(I) were 11 to 38% too small, and those of square-planar gold(III) up to 1.9 mm/s off, most of all where the measured one is near zero.", "The remaining notes are on the crystal's structure and ground state.", "Another structure of this formula, one built by analogy with a form of BaAg₂Te₂, in space group Pnma, lies 49 meV per atom below the crystal."]}, "run_times": {"this_property": ["r²SCAN+rVV10 single point with electric field gradients (10 atoms, 147 k-points): 29 s on 4 vCPUs (Intel Xeon).", "r²SCAN+rVV10 single point (10 atoms, 147 k-points): 22 s on 4 vCPUs (AMD EPYC).", "Together these used 3.4 vCPU-minutes."]}}